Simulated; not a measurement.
{"material": "amorphous SiO₂/largely crystalline HfO₂ with an oxide layer of 75% Ba and 25% Lu", "family": "dipole layers between amorphous silica and largely crystalline hafnia", "design": {"dopant": "Ba", "codopant": "Lu", "share": 25}, "added_cations_1e14_per_cm2": {"Ba": 5.44, "Lu": 1.81}, "method": "Learned potentials made this structure. NEP89 quenched the two films, and PET-MAD relaxed them, and then, with every mass set to 25 u, melted the middle of the stack at 5000 K, held it at 3200 K for 4.5 ps, cooled it to 1400 K in 9 ps and then to 100 K, and relaxed it. r²SCAN at 500 eV (PAW, Γ point, dipole correction) then relaxed it for up to 12 steps, towards 0.12 eV/Å. Atoms tagged 0 stayed where the potentials put them, and those tagged 2 moved as one body. The undoped stacks' and crystalline oxides' values were calculated beforehand in the DFT code, with the same PAW files. A threshold shift is the vacuum step of a blank, which is the same stack with a layer of HfO₂, less this stack's.", "check_against_measurements": "This method missed its check: for six elements, differences between mean shifts were 0.32 V off, where 0.25 was allowed and predicting no change gives 0.44. That supports a large change's direction, and not its size. The other quantities are unchecked. No measured shift was compared for Ba. No measured shift was compared for Lu.", "limits": "There is no silicon channel, gate metal or fixed charge, and the layer was put at the interface by hand. The potentials have no explicit long-range electrostatics. PET-MAD's energies favour large dipoles more than r²SCAN's do, so it probably exaggerates differences between layers. The slab's free faces can set its gap. The melt's height is fixed by an assumed volume for each oxide, which the added thickness mostly repeats.", "note": "This is one small glass. Its step scatters from glass to glass by 0.6 to 1.2 V, depending on the layer, so only the mean of many is a prediction. A state's shares are as the DFT code divides it among the atoms, and another division would give other shares.", "zero_of_the_shifts": "The blank only adds HfO₂ to HfO₂, which should shift nothing, yet its vacuum step lies 0.26 ± 0.05 V from that of the stack with no layer, for an unknown cause. So the zero of these shifts is unsure by about that much, and those from the blank were mostly more negative than the measured ones.", "threshold_shift_of_all_cells_V": {"mean": -1.091, "standard_error": 0.083, "cells": 128, "mean_from_the_stack_with_no_layer": -0.827}, "r2SCAN": {"vacuum_step_hafnia_less_silica_eV": -2.014, "slab_gap_eV": 3.615, "highest_filled_state_shares": {"O": 0.9, "Si": 0.03, "Hf": 0.0, "Ba": 0.02, "Lu": 0.05}, "lowest_empty_state_shares": {"O": 0.4, "Si": 0.0, "Hf": 0.6, "Ba": 0.0, "Lu": 0.0}, "threshold_shift_V": 0.465, "largest_force_left_eV_per_angstrom": 0.894, "dopants": {"Ba": {"effective_coordination_number": 5.31, "oxygen_bond_angstrom": 2.705, "share_of_its_oxygens_on_Si": 0.87, "share_of_its_oxygens_on_Hf": 0.3}, "Lu": {"effective_coordination_number": 4.86, "oxygen_bond_angstrom": 2.17, "share_of_its_oxygens_on_Si": 0.9, "share_of_its_oxygens_on_Hf": 0.2}}, "Si_O_Si_bridges": 36, "oxygens_on_one_Si": 24, "O_O_bonds": 0}, "structure_from_the_learned_potentials": {"cell_angstrom": [10.5, 10.5, 30.0], "elements": "O O Si O O O O O O O Si O O O Si Si O O Si Si O O Si Si O O Si O Si Si O Si Si Si Si Si O Si Si O Si O Si O O O O O Si O O O O O O Si O O O O O O O Si O O Si O O O O O Hf O O Hf O O O O O Hf Hf Hf O Hf O O O O Hf O O O Hf O O Hf Hf O O O O O O O Hf O O O Hf Hf Hf O O O O O O O O Hf O O O Hf Hf Hf O Hf O Hf O O Hf O O O O Hf Hf Hf O O O Ba Ba Ba O O Ba Ba Lu O O O O Ba O Lu O", "tags": "01011101001011010000100101111100011100000000010100001111011111011111100021121221221111222221221111221121121221112112212122112112122221121122122111111111111111111", "positions_angstrom": [[8.918, 8.432, 8.593], [0.194, 9.267, 10.583], [9.775, 1.052, 7.36], [7.831, 10.096, 10.416], [8.534, 5.386, 14.319], [5.332, 0.197, 11.24], [4.837, 8.443, 8.191], [7.148, 2.058, 11.192], [6.283, 1.078, 8.807], [0.777, 1.049, 6.772], [9.835, 4.913, 13.378], [5.702, 6.305, 5.763], [0.221, 1.058, 11.547], [4.768, 6.441, 10.13], [7.134, 6.383, 6.635], [3.05, 8.557, 17.516], [3.78, 4.45, 5.508], [2.109, 9.531, 5.648], [1.842, 8.138, 6.489], [5.511, 2.351, 8.162], [7.24, 2.785, 15.782], [2.535, 3.349, 7.462], [4.111, 5.93, 6.159], [9.697, 4.594, 10.305], [6.579, 3.515, 7.939], [0.484, 9.269, 13.203], [0.369, 1.767, 10.101], [4.264, 4.953, 12.203], [0.885, 10.139, 11.93], [9.005, 8.956, 10.146], [4.159, 5.885, 7.783], [8.142, 3.76, 7.661], [2.794, 3.078, 9.031], [6.989, 1.191, 16.14], [3.531, 5.572, 10.892], [3.199, 3.934, 17.635], [8.94, 2.442, 7.06], [2.239, 0.499, 6.346], [9.228, 8.556, 7.003], [8.087, 7.658, 6.234], [5.133, 6.892, 8.626], [8.111, 5.044, 6.636], [3.501, 2.99, 6.197], [4.367, 2.756, 9.23], [4.866, 2.257, 6.687], [0.127, 3.296, 10.423], [2.849, 6.98, 5.84], [8.261, 7.877, 15.277], [3.508, 9.333, 8.521], [3.264, 0.193, 7.627], [6.653, 6.576, 8.178], [2.259, 8.384, 8.058], [8.733, 7.852, 11.272], [2.485, 6.697, 11.427], [1.754, 4.606, 17.417], [3.962, 9.821, 11.568], [0.204, 7.961, 6.546], [2.74, 4.457, 9.945], [9.077, 4.788, 11.858], [10.348, 3.54, 13.949], [4.412, 8.878, 12.792], [3.693, 4.934, 18.906], [8.663, 4.085, 9.172], [6.667, 0.794, 10.395], [3.447, 9.396, 10.102], [10.47, 5.914, 9.938], [7.88, 6.351, 15.5], [1.904, 1.824, 9.542], [6.292, 5.928, 15.419], [9.102, 10.183, 6.751], [2.8, 1.732, 5.415], [9.939, 0.973, 8.98], [10.314, 7.97, 24.158], [4.845, 10.403, 20.729], [8.567, 2.522, 20.703], [6.813, 2.722, 24.161], [1.608, 2.49, 20.501], [1.566, 4.016, 24.533], [3.314, 1.247, 22.771], [1.627, 7.723, 20.318], [10.312, 9.222, 22.575], [3.314, 2.721, 24.159], [5.257, 1.134, 19.013], [10.345, 8.87, 20.42], [10.226, 2.244, 18.845], [8.479, 6.278, 19.13], [8.564, 1.577, 24.585], [3.314, 6.498, 22.773], [6.815, 6.497, 22.773], [8.562, 9.266, 24.533], [8.564, 5.385, 23.06], [8.603, 10.315, 20.897], [10.315, 6.5, 22.769], [1.563, 1.575, 24.583], [1.415, 1.022, 18.778], [6.627, 4.961, 18.915], [1.317, 1.018, 16.868], [10.338, 3.596, 20.449], [3.314, 7.971, 24.16], [5.063, 1.575, 24.584], [10.275, 10.182, 18.886], [8.316, 5.721, 16.991], [10.313, 1.248, 22.772], [3.01, 9.946, 18.542], [5.064, 7.83, 20.891], [5.064, 6.825, 24.585], [5.168, 6.392, 19.491], [6.813, 9.221, 22.576], [10.313, 3.972, 22.578], [6.776, 7.492, 18.958], [6.878, 8.907, 20.505], [8.558, 1.021, 19.167], [6.815, 7.97, 24.16], [1.603, 5.062, 20.747], [10.151, 4.951, 18.958], [5.06, 4.016, 24.533], [8.56, 4.017, 24.535], [4.256, 3.946, 16.46], [6.814, 1.248, 22.773], [5.014, 2.566, 20.52], [8.566, 6.825, 24.585], [5.064, 0.135, 23.06], [8.578, 7.783, 20.683], [1.612, 10.257, 20.855], [3.313, 3.971, 22.575], [3.258, 3.641, 20.537], [6.84, 3.646, 20.5], [1.562, 0.135, 23.058], [6.888, 2.35, 18.854], [5.063, 5.385, 23.061], [5.063, 9.265, 24.533], [8.562, 0.136, 23.06], [6.813, 3.97, 22.577], [3.253, 2.479, 18.505], [3.288, 8.989, 20.487], [1.562, 9.266, 24.531], [6.681, 0.359, 14.801], [8.444, 5.094, 20.864], [3.314, 9.22, 22.576], [10.314, 2.721, 24.161], [1.257, 6.245, 18.854], [1.563, 5.386, 23.061], [1.562, 6.825, 24.585], [6.804, 10.302, 19.076], [3.806, 7.65, 18.675], [6.589, 3.897, 12.627], [3.196, 6.645, 13.945], [7.156, 8.955, 13.087], [8.334, 0.786, 17.029], [3.69, 8.805, 16.103], [3.958, 0.427, 14.933], [10.073, 3.223, 16.324], [0.403, 7.167, 11.503], [2.526, 0.015, 12.077], [5.084, 5.075, 21.016], [5.532, 1.096, 16.998], [10.105, 7.449, 18.783], [10.213, 9.305, 16.077], [0.412, 6.118, 13.351], [6.334, 4.329, 16.789], [1.681, 7.698, 17.358]]}, "structure_after_r2SCAN": {"cell_angstrom": [10.5, 10.5, 30.0], "elements": "O O Si O O O O O O O Si O O O Si Si O O Si Si O O Si Si O O Si O Si Si O Si Si Si Si Si O Si Si O Si O Si O O O O O Si O O O O O O Si O O O O O O O Si O O Si O O O O O Hf O O Hf O O O O O Hf Hf Hf O Hf O O O O Hf O O O Hf O O Hf Hf O O O O O O O Hf O O O Hf Hf Hf O O O O O O O O Hf O O O Hf Hf Hf O Hf O Hf O O Hf O O O O Hf Hf Hf O O O Ba Ba Ba O O Ba Ba Lu O O O O Ba O Lu O", "tags": "01011101001011010000100101111100011100000000010100001111011111011111100021121221221111222221221111221121121221112112212122112112122221121122122111111111111111111", "positions_angstrom": [[8.918, 8.432, 8.593], [0.082, 9.305, 10.592], [9.775, 1.052, 7.36], [7.729, 10.024, 10.416], [8.6, 4.655, 14.105], [5.22, 0.136, 11.117], [4.837, 8.443, 8.191], [7.114, 2.002, 11.186], [6.283, 1.078, 8.807], [0.777, 1.049, 6.772], [10.023, 4.874, 13.275], [5.702, 6.305, 5.763], [0.144, 1.176, 11.495], [4.755, 6.43, 10.144], [7.134, 6.383, 6.635], [2.617, 7.68, 16.994], [3.78, 4.45, 5.508], [2.109, 9.531, 5.648], [1.842, 8.138, 6.489], [5.511, 2.351, 8.162], [6.963, 1.981, 15.445], [2.535, 3.349, 7.462], [4.111, 5.93, 6.159], [9.883, 4.667, 10.085], [6.579, 3.515, 7.939], [0.445, 9.389, 13.16], [0.418, 1.786, 10.018], [4.192, 4.763, 12.049], [0.783, 10.23, 11.862], [8.922, 8.939, 10.136], [4.159, 5.885, 7.783], [8.142, 3.76, 7.661], [2.794, 3.078, 9.031], [6.58, 0.39, 15.651], [3.457, 5.535, 10.849], [2.695, 3.18, 17.071], [8.94, 2.442, 7.06], [2.239, 0.499, 6.346], [9.228, 8.556, 7.003], [8.087, 7.658, 6.234], [5.133, 6.892, 8.626], [8.111, 5.044, 6.636], [3.501, 2.99, 6.197], [4.367, 2.756, 9.23], [4.866, 2.257, 6.687], [0.294, 3.362, 10.093], [2.849, 6.98, 5.84], [7.83, 7.135, 14.766], [3.508, 9.333, 8.521], [3.264, 0.193, 7.627], [6.653, 6.576, 8.178], [2.259, 8.384, 8.058], [8.674, 7.739, 11.166], [2.354, 6.525, 11.48], [1.219, 3.741, 16.797], [3.82, 9.849, 11.481], [0.204, 7.961, 6.546], [2.701, 4.489, 9.838], [9.45, 4.856, 11.69], [11.085, 3.772, 13.754], [4.1, 8.826, 12.648], [3.025, 4.182, 18.397], [8.663, 4.085, 9.172], [6.599, 0.746, 10.404], [3.294, 9.317, 10.073], [10.541, 6.024, 9.668], [7.549, 5.602, 14.994], [1.98, 1.758, 9.542], [6.08, 5.024, 14.574], [9.102, 10.183, 6.751], [2.8, 1.732, 5.415], [9.939, 0.973, 8.98], [9.799, 6.944, 23.579], [4.4, 9.393, 20.185], [8.108, 1.559, 20.14], [6.299, 1.696, 23.582], [1.127, 1.52, 19.86], [1.052, 2.989, 23.953], [2.799, 0.221, 22.192], [1.185, 6.753, 19.738], [9.797, 8.195, 21.996], [2.799, 1.695, 23.58], [4.805, 0.168, 18.455], [9.875, 7.924, 19.831], [9.722, 1.356, 18.184], [7.995, 5.367, 18.599], [8.049, 0.55, 24.006], [2.799, 5.472, 22.194], [6.3, 5.471, 22.193], [8.047, 8.239, 23.954], [8.049, 4.358, 22.481], [8.118, 9.326, 20.308], [9.8, 5.473, 22.19], [1.048, 0.548, 24.004], [0.905, 0.141, 18.164], [6.083, 3.996, 18.332], [0.904, 0.211, 16.252], [9.83, 2.638, 19.845], [2.799, 6.945, 23.581], [4.548, 0.549, 24.005], [9.851, 9.27, 18.31], [7.731, 5.017, 16.524], [9.798, 0.222, 22.193], [2.495, 9.08, 17.984], [4.551, 6.819, 20.395], [4.55, 5.799, 24.006], [4.661, 5.456, 18.966], [6.298, 8.194, 21.997], [9.798, 2.946, 21.999], [6.269, 6.535, 18.443], [6.375, 7.951, 19.93], [8.1, 0.071, 18.574], [6.3, 6.944, 23.58], [1.049, 4.073, 20.213], [9.632, 4.028, 18.39], [4.545, 2.989, 23.954], [8.045, 2.991, 23.956], [3.8, 3.434, 15.962], [6.299, 0.222, 22.194], [4.47, 1.586, 19.927], [8.051, 5.798, 24.006], [4.549, -0.892, 22.481], [8.096, 6.825, 20.127], [1.111, 9.268, 20.319], [2.799, 2.945, 21.996], [2.756, 2.706, 19.939], [6.341, 2.677, 19.918], [1.048, -0.891, 22.478], [6.423, 1.352, 18.374], [4.549, 4.359, 22.481], [4.548, 8.239, 23.954], [8.047, -0.89, 22.481], [6.298, 2.944, 21.998], [2.79, 1.718, 17.857], [2.803, 8.038, 19.926], [1.047, 8.239, 23.952], [6.283, -0.33, 14.28], [7.918, 4.115, 20.295], [2.799, 8.193, 21.996], [9.799, 1.695, 23.582], [0.76, 5.28, 18.295], [1.048, 4.359, 22.481], [1.048, 5.798, 24.006], [6.317, 9.328, 18.492], [3.495, 6.88, 18.116], [6.639, 4.289, 11.628], [2.725, 5.497, 14.071], [6.592, 8.324, 12.767], [7.868, -0.149, 16.527], [3.193, 7.964, 15.56], [3.264, -0.199, 14.63], [9.756, 2.274, 15.486], [0.331, 7.164, 11.429], [2.41, 0.126, 11.931], [4.563, 4.067, 20.432], [5.097, 0.306, 16.471], [9.634, 6.531, 18.229], [9.969, 8.349, 15.37], [0.124, 6.382, 13.466], [5.949, 3.582, 16.136], [1.313, 6.719, 16.851]]}, "run_times": ["melt and quench of 2 cells with the learned potential PET-MAD, 64 runs (161 atoms): 1,954 to 5,116 s each on 4 vCPUs (AMD EPYC, Intel Xeon).", "r²SCAN relaxation, 128 runs (161 atoms): 110 to 1,022 s each on 16 vCPUs (AMD EPYC, Intel Xeon).", "HSE06 single point, 4 runs (161 atoms): 421 to 685 s each on 16 vCPUs (AMD EPYC, Intel Xeon)."]}